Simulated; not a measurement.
{"material": "Im-3m Cr(100) on P6₃/mmc BN(0001)", "family": "metals on semiconductors and insulators", "design": {"substrate": "BN", "film": "Cr", "fit": 1}, "method": "One abrupt interface between two stoichiometric slabs in vacuum, at 0 K, with the film strained to the substrate. Indices are on the axes of each space group's standard setting. Each crystal was relaxed beforehand in r²SCAN+rVV10 in VASP. The learned potential PET-MAD ranked its faces and endings, and with D3 chose the arrangement, and but for magnetic metals and some other magnets set the film's thinning and inner displacements and each slab's far face, which DFT holds as they are. r²SCAN+rVV10 in our DFT code (PAW, 480 eV, dipole correction) relaxed up to 6 Å on each side of the interface, and the same atoms of each slab alone, for up to three pairs of endings. The values are those of the pair with the highest work of separation less the cost of its two cuts, which is the potential's less what the bare slabs gain in DFT. Band edges are those of the unstrained bulk crystals in HSE06, plus any spin–orbit shift from r²SCAN in VASP, lined up by the atoms' potentials in each slab's middle, and followed to the interface along any field there.", "check_against_measurements": {"summary": "The barriers were compared with published measurements on 249 pairs, whatever face was measured and with a pair's two barriers related by its measured gap, and were 0.45 eV off for electrons and 0.53 for holes (root mean square), with the largest misses on wide gaps. Their differences between two substrates under one metal beat predicting none, though for electrons only narrowly without the gaps of over 5 eV, but those between two metals on one substrate didn't: they were 0.44 eV off against 0.38, though 70% of those measured at 0.2 eV or more had the right sign. The works were compared with those of 62 pairs, mostly from liquid drops on ceramics or glass and then raised by 28% (the median by which the solid metals' calculated surface energies exceed their liquids' measured surface tensions), and were 0.76 J/m² too high on average, most of all on nitrides, SiC and diamond, and their differences were worse than predicting none (1.04 against 0.54 J/m²). The dipole is unchecked. Where two metals' barriers were calculated to differ by 0.65 eV or more, the measured difference was typically a third of that, so a ranking of metals is the calculation's, and may not hold in real contacts. The 25 electron barriers that were calculated at 0.6 eV or less, with 1.5 eV or more for holes, were 0.5 eV too low on average. About a fifth of the library was added after this comparison: most of its magnets, ordered alloys and semimetals, every crystal of over 24 atoms, and those with Pr, Nd or a noble gas. Eleven electron barriers with those metals, seven of them Cr's, were then 0.77 eV off, or 0.43 without Cr on BN, which was 2.2 eV too low. Three more were stopped unfinished.", "properties": {"electron barrier": {"bar": "missed, with an error in a change of substrate of 0.63 eV, against a bar of 0.40 and 1.31 for predicting no change", "least_change_taken_as_resolved": "0.65 eV"}, "hole barrier": {"bar": "missed, with an error in a change of substrate of 0.80 eV, against a bar of 0.40 and 1.71 for predicting no change", "least_change_taken_as_resolved": "0.8 eV"}}, "failed": {"a barrier's change between two metals on one substrate": "an error of 0.44 eV, against a bar of 0.40 and 0.38 for predicting no change", "work of separation": "an error in a change of 1.04 J/m², against a bar of 0.45 and 0.54 for predicting no change"}}, "known_limit": "Against measurements of liquid metals on crystals with a gap, this method's works of separation did worse than predicting no change. They are those of ideal, clean faces, and can be many times the measured ones, above all on diamond, SiC and nitrides.", "warnings": ["r²SCAN makes chromium's moments several times too large, and its real order is a spin-density wave, so these values needn't be real chromium's.", "Chromium's calculated lattice constant is 2.3% over the measured one, so the strains aren't real chromium's.", "Nothing tests how far the two crystals would react in time, or whether this interface could be grown. Other faces, endings or oxygen contents can give very different values."], "substrate": {"formula": "BN", "space_group": "P6_3/mmc", "lattice_lengths_A": [2.502, 2.502, 6.471], "face": "(0001)", "cells_in_the_ending": 1, "outer_planes_before_relaxing": "BN, BN at 3.2 Å", "on_the_relaxed_bare_face": "each element's outermost atom lies at a depth of 0.0 Å for B and 0.0 Å for N", "hse06_gap_eV": 5.52, "r2scan_rvv10_gap_without_spin_orbit_coupling_eV": 4.72, "spin_orbit_coupling_included": false, "bare_ionisation_energy_eV": 6.58, "bare_electron_affinity_eV": 1.07}, "film": {"formula": "Cr", "space_group": "Im-3m", "lattice_lengths_A": [2.951, 2.951, 2.951], "face": "(100)", "cells_in_the_ending": 1, "outer_planes_before_relaxing": "Cr, Cr at 1.5 Å, Cr at 3.0 Å", "space_group_note": "The group is that without the spins. The cell was relaxed in a magnetic order of lower symmetry.", "note": "The lattice lengths are the unstrained crystal's, and the bare levels the strained film's.", "bare_work_function_eV": 3.82}, "fit": "3 cells of Cr(100) on 5 of BN(0001), with [011] along [1-100], in 27.1 Å² and 84 atoms; the film is strained by +3.9% and −0.1% in the plane and −2.1% along its normal", "values": {"electron_barrier_eV": 1.35, "hole_barrier_eV": 4.16, "work_of_separation_J_per_m2": 0.53, "shortest_distance_across_A": 2.28, "interface_dipole_eV": 1.4}, "standard_errors": {}, "definitions": {"electron_barrier_eV": "The substrate's conduction edge less the Fermi level.", "hole_barrier_eV": "The Fermi level less the substrate's valence edge.", "work_of_separation_J_per_m2": "The energy to part the interface into two relaxed slabs, with the film still strained.", "shortest_distance_across_A": "The shortest distance between an atom of the substrate and one of the film.", "interface_dipole_eV": "How far joining raises the film's levels against the substrate's, from where a common vacuum level puts them."}, "search": ["the learned potential PET-MAD, with D3's dispersion, relaxed 32 placings, and has a work of separation of 0.72 J/m² for this one", "BN ends, before relaxing and in one cell of its face, in BN, BN at 3.2 Å", "Cr ends, before relaxing and in one cell of its face, in Cr, Cr at 1.5 Å, Cr at 3.0 Å", "the potential has no spin, and was given V in place of Cr", "in the search, magnetic Cr kept its bulk's structure throughout"], "other_endings": [], "bonding": "shortest distance across 2.28 Å (Cr–N, the film's atom first); contacts within 1.17 times their covalent radii and 0.7 Å of both atoms' shortest: Cr–N 7.4 per nm² at 2.28 Å", "magnetism": ["bulk Cr is antiferromagnetic, with 2.7 µB on Cr, which came lowest from 3 collinear starts in VASP's r²SCAN before it was relaxed, by 293 meV for each magnetic atom; longer and non-collinear orders weren't tried, and the real crystal's may differ", "in our DFT code's spheres, which differ from VASP's, its magnetic atoms nearest the interface have 2.9 to 3.2 µB on Cr, against 3.3 µB on Cr at the bare face; inside the slab they have 2.6 µB on Cr", "Cr's cells are counted as magnetic ones, and its slab's moments needn't cancel", "with spins started as in the bulk, the joined cell has −0.2 µB, and its parts 0.0"], "moments_of_the_structures_atoms_bohr_magnetons": [0.0, 0.0, 0.0, -0.0, 0.0, 0.0, 0.0, 0.0, 0.0, 0.0, 0.01, 0.02, -0.0, 0.0, -0.0, 0.0, -0.0, 0.0, 0.0, 0.0, 0.0, 0.0, 0.01, -0.0, -0.0, 0.0, -0.0, -0.0, -0.0, 0.0, 0.0, 0.0, 0.0, 0.0, 0.01, -0.0, -0.0, -0.0, -0.0, 0.0, -0.0, 0.0, 0.0, 0.0, 0.0, 0.0, 0.01, 0.02, 0.0, -0.0, 0.0, -0.0, 0.0, -0.0, -0.0, 0.0, 0.0, 0.0, 0.0, 0.02, -3.32, 2.69, -2.53, 2.6, -2.62, 2.62, -2.69, 3.2, -3.31, 2.69, -2.52, 2.6, -2.61, 2.62, -2.59, 2.89, -3.31, 2.69, -2.52, 2.6, -2.61, 2.62, -2.59, 2.89], "structure": {"cell_A": [[0.0, 4.334, 0.0], [-6.256, -2.167, 0.0], [0.0, 0.0, 43.2]], "symbols": "B N B N B N B N B N B N B N B N B N B N B N B N B N B N B N B N B N B N B N B N B N B N B N B N B N B N B N B N B N B N Cr Cr Cr Cr Cr Cr Cr Cr Cr Cr Cr Cr Cr Cr Cr Cr Cr Cr Cr Cr Cr Cr Cr Cr", "substrate_atoms": 60, "positions_from_the_learned_potential_A": [[-4.99, 1.44, 7.15], [-3.74, 0.72, 7.15], [-3.76, 0.71, 10.47], [-5.01, 1.44, 10.47], [-5.0, 1.44, 13.84], [-3.75, 0.72, 13.84], [-3.75, 0.72, 17.08], [-5.0, 1.44, 17.08], [-5.01, 1.45, 20.41], [-3.76, 0.73, 20.43], [-3.86, 0.74, 24.05], [-5.13, 1.46, 23.8], [-2.49, 1.44, 7.15], [-1.23, 0.72, 7.15], [-1.26, 0.71, 10.47], [-2.51, 1.44, 10.47], [-2.5, 1.44, 13.84], [-1.25, 0.72, 13.84], [-1.25, 0.72, 17.08], [-2.5, 1.44, 17.08], [-2.51, 1.45, 20.42], [-1.26, 0.73, 20.41], [-1.33, 0.73, 23.73], [-2.58, 1.45, 23.86], [-3.74, -0.72, 7.15], [-2.49, 2.89, 7.15], [-2.51, 2.88, 10.47], [-3.76, -0.73, 10.47], [-3.75, -0.72, 13.84], [-2.5, 2.89, 13.84], [-2.5, 2.89, 17.08], [-3.75, -0.72, 17.08], [-3.76, -0.71, 20.42], [-2.51, 2.9, 20.43], [-2.59, 2.91, 24.06], [-3.87, -0.71, 23.86], [-6.24, -0.72, 7.15], [-4.99, -1.44, 7.15], [-5.01, -1.45, 10.47], [-0.01, 1.44, 10.47], [0.0, 1.44, 13.84], [-5.0, -1.44, 13.84], [-5.0, -1.44, 17.08], [0.0, 1.44, 17.08], [-0.0, 1.45, 20.41], [-5.01, -1.44, 20.41], [-5.12, -1.43, 23.73], [-0.1, 1.45, 23.48], [-1.23, 3.61, 7.15], [-6.24, 0.72, 7.15], [-0.01, 2.88, 10.47], [-1.26, 3.6, 10.47], [-1.25, 3.61, 13.84], [0.0, 2.89, 13.84], [0.0, 2.89, 17.08], [-1.25, 3.61, 17.08], [-1.26, 3.62, 20.41], [-0.01, 2.9, 20.41], [-0.1, 2.88, 23.64], [-1.32, 3.62, 23.8], [-0.09, 1.47, 36.05], [-0.09, 3.64, 34.6], [-0.09, 1.47, 33.16], [-0.09, 3.64, 31.72], [-0.09, 1.47, 30.27], [-0.09, 3.64, 28.83], [-0.09, 1.47, 27.38], [-0.09, 3.64, 25.94], [-4.26, 1.47, 36.05], [-4.26, -0.7, 34.6], [-4.26, 1.47, 33.16], [-4.26, -0.7, 31.72], [-4.26, 1.47, 30.27], [-4.26, -0.7, 28.83], [-4.26, 1.47, 27.38], [-4.26, -0.7, 25.94], [-2.17, -0.7, 36.05], [-2.17, 1.47, 34.6], [-2.17, -0.7, 33.16], [-2.17, 1.47, 31.72], [-2.17, -0.7, 30.27], [-2.17, 1.47, 28.83], [-2.17, -0.7, 27.38], [-2.17, 1.47, 25.94]], "relaxed_positions_A": [[-4.99, 1.44, 7.15], [-3.74, 0.72, 7.15], [-3.76, 0.71, 10.47], [-5.01, 1.44, 10.47], [-5.0, 1.44, 13.84], [-3.75, 0.72, 13.84], [-3.75, 0.72, 17.08], [-5.0, 1.44, 17.08], [-5.03, 1.47, 20.34], [-3.78, 0.74, 20.35], [-3.83, 0.77, 23.86], [-5.06, 1.48, 23.54], [-2.49, 1.44, 7.15], [-1.23, 0.72, 7.15], [-1.26, 0.71, 10.47], [-2.51, 1.44, 10.47], [-2.5, 1.44, 13.84], [-1.25, 0.72, 13.84], [-1.25, 0.72, 17.08], [-2.5, 1.44, 17.08], [-2.53, 1.47, 20.34], [-1.28, 0.75, 20.33], [-1.29, 0.76, 23.58], [-2.53, 1.48, 23.84], [-3.74, -0.72, 7.15], [-2.49, 2.89, 7.15], [-2.51, 2.88, 10.47], [-3.76, -0.73, 10.47], [-3.75, -0.72, 13.84], [-2.5, 2.89, 13.84], [-2.5, 2.89, 17.08], [-3.75, -0.72, 17.08], [-3.78, -0.7, 20.34], [-2.53, 2.91, 20.35], [-2.54, 2.94, 23.87], [-3.83, -0.69, 23.84], [-6.24, -0.72, 7.15], [-4.99, -1.44, 7.15], [-5.01, -1.45, 10.47], [-0.01, 1.44, 10.47], [0.0, 1.44, 13.84], [-5.0, -1.44, 13.84], [-5.0, -1.44, 17.08], [0.0, 1.44, 17.08], [-0.03, 1.47, 20.34], [-5.03, -1.42, 20.34], [-5.07, -1.41, 23.57], [-0.05, 1.48, 23.35], [-1.23, 3.61, 7.15], [-6.24, 0.72, 7.15], [-0.01, 2.88, 10.47], [-1.26, 3.6, 10.47], [-1.25, 3.61, 13.84], [0.0, 2.89, 13.84], [0.0, 2.89, 17.08], [-1.25, 3.61, 17.08], [-1.28, 3.64, 20.33], [-0.02, 2.91, 20.33], [-0.05, 2.92, 23.43], [-1.3, 3.65, 23.55], [-0.05, 1.42, 36.29], [-0.05, 3.59, 34.84], [-0.05, 1.42, 33.4], [-0.05, 3.59, 31.95], [-0.05, 1.42, 30.47], [-0.05, 3.59, 29.0], [-0.05, 1.42, 27.49], [-0.05, 3.6, 26.08], [-4.22, 1.42, 36.29], [-4.22, -0.75, 34.84], [-4.22, 1.42, 33.4], [-4.22, -0.75, 31.95], [-4.23, 1.42, 30.47], [-4.23, -0.75, 29.0], [-4.22, 1.41, 27.5], [-4.19, -0.73, 26.09], [-2.14, -0.75, 36.29], [-2.14, 1.42, 34.84], [-2.14, -0.75, 33.4], [-2.14, 1.42, 31.95], [-2.14, -0.74, 30.47], [-2.14, 1.42, 29.0], [-2.14, -0.76, 27.5], [-2.17, 1.44, 26.09]], "largest_force_eV_per_A": 0.049}, "run_times": ["structure search with the learned potential PET-MAD and D3 (84 atoms): 273 s on 16 vCPUs (AMD EPYC).", "r²SCAN+rVV10 potentials and edges of a bulk crystal in our DFT code (4 atoms): 3 s on 16 vCPUs (AMD EPYC).", "HSE06 band edges of a bulk crystal in our DFT code (4 atoms): 4 s on 16 vCPUs (AMD EPYC).", "r²SCAN+rVV10 relaxation of a slab in our DFT code, 3 runs (24 to 84 atoms): 60 to 2,003 s each on 16 vCPUs (Intel Xeon).", "r²SCAN+rVV10 single point of a slab in our DFT code, 3 runs (24 to 84 atoms): 48 to 205 s each on 16 vCPUs (Intel Xeon)."]}